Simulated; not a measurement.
{"material": "amorphous SiO₂/largely crystalline HfO₂ with an oxide layer of 75% Y and 25% Lu", "family": "dipole layers between amorphous silica and largely crystalline hafnia", "design": {"dopant": "Y", "codopant": "Lu", "share": 25}, "added_cations_1e14_per_cm2": {"Lu": 1.81, "Y": 5.44}, "method": "Learned potentials made this structure. NEP89 quenched the two films, and PET-MAD relaxed them, and then, with every mass set to 25 u, melted the middle of the stack at 5000 K, held it at 3200 K for 4.5 ps, cooled it to 1400 K in 9 ps and then to 100 K, and relaxed it. r²SCAN at 500 eV (PAW, Γ point, dipole correction) then relaxed it for up to 12 steps, towards 0.12 eV/Å. Atoms tagged 0 stayed where the potentials put them, and those tagged 2 moved as one body. The undoped stacks' and crystalline oxides' values were calculated beforehand in the DFT code, with the same PAW files. A threshold shift is the vacuum step of a blank, which is the same stack with a layer of HfO₂, less this stack's.", "check_against_measurements": "This method missed its check: for six elements, differences between mean shifts were 0.32 V off, where 0.25 was allowed and predicting no change gives 0.44. That supports a large change's direction, and not its size. The other quantities are unchecked. No measured shift was compared for Lu. Measured with Y alone, in other stacks: −0.14 V for 0.1 nm of its oxide, and −0.22 V for 0.7 nm (Zheng et al., IEEE Transactions on Electron Devices, 2022).", "limits": "There is no silicon channel, gate metal or fixed charge, and the layer was put at the interface by hand. The potentials have no explicit long-range electrostatics. PET-MAD's energies favour large dipoles more than r²SCAN's do, so it probably exaggerates differences between layers. The slab's free faces can set its gap. The melt's height is fixed by an assumed volume for each oxide, which the added thickness mostly repeats.", "note": "This is one small glass. Its step scatters from glass to glass by 0.6 to 1.2 V, depending on the layer, so only the mean of many is a prediction. A state's shares are as the DFT code divides it among the atoms, and another division would give other shares.", "zero_of_the_shifts": "The blank only adds HfO₂ to HfO₂, which should shift nothing, yet its vacuum step lies 0.26 ± 0.05 V from that of the stack with no layer, for an unknown cause. So the zero of these shifts is unsure by about that much, and those from the blank were mostly more negative than the measured ones.", "threshold_shift_of_all_cells_V": {"mean": -0.288, "standard_error": 0.077, "cells": 128, "mean_from_the_stack_with_no_layer": -0.024}, "r2SCAN": {"vacuum_step_hafnia_less_silica_eV": -2.314, "slab_gap_eV": 3.369, "highest_filled_state_shares": {"O": 0.92, "Si": 0.03, "Hf": 0.0, "Y": 0.0, "Lu": 0.04}, "lowest_empty_state_shares": {"O": 0.4, "Si": 0.0, "Hf": 0.6, "Y": 0.0, "Lu": 0.0}, "threshold_shift_V": 0.755, "largest_force_left_eV_per_angstrom": 0.081, "dopants": {"Lu": {"effective_coordination_number": 5.48, "oxygen_bond_angstrom": 2.239, "share_of_its_oxygens_on_Si": 0.62, "share_of_its_oxygens_on_Hf": 0.38}, "Y": {"effective_coordination_number": 5.45, "oxygen_bond_angstrom": 2.263, "share_of_its_oxygens_on_Si": 0.38, "share_of_its_oxygens_on_Hf": 0.66}}, "Si_O_Si_bridges": 41, "oxygens_on_one_Si": 14, "O_O_bonds": 0}, "structure_from_the_learned_potentials": {"cell_angstrom": [10.5, 10.5, 29.0], "elements": "O O Si O O O O Si Si O O Si O O O Si O O Si Si Si O O Si O O O Si O O Si Si O O O O O Si Si O O O Si Si O O Si O O Si O O O O O O O O O Si O Si Si O O O O Si Si O O Si O Hf O Hf O Hf Hf O O Hf Hf O O O O Hf O O O O O O O Hf O Hf O Hf O Hf O O Hf O O Hf O O O Hf O Hf O O O O O Hf O O O Hf O O O O Hf Hf O Hf Hf Hf O O O Hf O O O O O Hf O O Y O O Lu Y O Y O Y O Y O O O Lu Y O O", "tags": "01110100010100111001001000001100110001001010111011101010000110101111011111221112112122221122211211111212211122222222111112111212122112122221122211111111111111111111", "positions_angstrom": [[2.293, 9.936, 7.107], [8.121, 0.545, 9.451], [5.83, 8.969, 10.965], [8.124, 0.442, 14.518], [10.026, 10.475, 7.312], [9.735, 6.237, 12.328], [7.614, 9.796, 6.003], [3.198, 8.731, 6.513], [0.568, 2.601, 8.58], [4.502, 3.675, 13.058], [9.346, 1.275, 5.215], [1.796, 1.839, 14.228], [1.461, 1.271, 8.588], [9.196, 4.045, 5.347], [7.98, 1.886, 11.643], [6.693, 6.555, 9.645], [6.418, 9.145, 12.436], [6.15, 9.936, 8.159], [1.002, 10.329, 8.007], [9.407, 1.284, 15.241], [3.392, 6.002, 7.389], [3.493, 7.612, 7.665], [8.616, 7.728, 14.317], [0.441, 7.893, 5.712], [5.853, 1.203, 6.197], [0.282, 7.858, 7.354], [1.754, 5.787, 7.455], [6.083, 5.442, 6.654], [9.654, 8.426, 10.989], [5.747, 0.074, 10.535], [0.398, 6.431, 8.164], [9.341, 2.633, 6.136], [8.207, 6.194, 10.128], [3.644, 3.133, 10.627], [2.081, 8.043, 5.44], [0.166, 2.857, 7.038], [4.703, 9.292, 6.031], [2.998, 4.337, 9.733], [6.062, 10.117, 6.542], [10.09, 9.16, 5.131], [4.312, 8.293, 11.008], [6.029, 2.026, 8.658], [4.222, 6.625, 11.415], [9.2, 10.286, 5.907], [0.903, 9.416, 9.334], [1.543, 3.785, 9.225], [0.376, 9.533, 10.873], [9.614, 5.577, 7.569], [10.157, 0.466, 11.124], [3.661, 2.601, 12.166], [9.785, 2.543, 9.582], [6.267, 6.156, 8.097], [0.198, 1.667, 14.318], [4.55, 5.86, 6.188], [9.441, 7.69, 16.808], [10.116, 6.56, 5.2], [7.469, 5.895, 5.881], [5.995, 3.833, 6.658], [8.076, 2.392, 7.116], [6.542, 0.581, 9.215], [2.732, 2.691, 15.322], [9.087, 5.544, 5.992], [9.019, 1.428, 10.506], [3.85, 4.76, 8.358], [1.583, 9.358, 11.888], [3.046, 5.711, 10.693], [6.663, 8.16, 9.86], [9.556, 6.824, 10.819], [6.465, 2.39, 7.14], [5.598, 6.003, 10.733], [0.268, 6.449, 9.759], [9.932, 6.773, 13.862], [6.4, 4.474, 20.201], [8.048, 0.641, 19.672], [4.611, 0.434, 21.859], [8.103, 1.695, 23.438], [1.113, 9.827, 18.25], [0.908, 5.711, 19.698], [2.783, 3.25, 18.534], [6.349, 2.846, 23.867], [1.285, 1.996, 18.077], [6.182, 8.579, 18.439], [9.849, 4.281, 22.336], [9.865, 4.434, 20.136], [4.61, 5.683, 21.854], [9.856, 0.405, 23.812], [1.1, 0.439, 21.855], [4.605, 6.943, 23.436], [9.813, 1.717, 19.822], [9.638, 6.933, 19.649], [9.858, 8.096, 23.865], [8.106, 8.411, 22.052], [4.608, 8.41, 22.047], [6.029, 5.411, 15.316], [9.041, 2.68, 15.92], [4.604, 1.696, 23.438], [6.254, 9.703, 20.154], [4.793, 5.665, 19.692], [4.142, 6.832, 13.012], [4.491, 4.073, 14.966], [6.674, 8.072, 16.448], [1.1, 1.696, 23.437], [0.839, 7.437, 14.238], [1.1, 3.163, 22.046], [1.102, 6.946, 23.432], [4.608, 9.889, 17.979], [4.506, 4.485, 18.137], [8.37, 9.133, 15.723], [6.36, 0.405, 23.81], [4.603, 3.157, 22.044], [2.852, 5.654, 23.798], [9.856, 9.533, 22.339], [8.099, 5.689, 21.855], [2.851, 4.276, 22.333], [8.1, 3.162, 22.048], [1.094, 5.686, 21.852], [2.827, 1.968, 20.125], [2.823, 4.793, 20.118], [4.288, 7.451, 18.968], [10.011, 8.585, 18.525], [8.096, 4.734, 17.844], [2.853, 8.093, 23.864], [9.753, 0.003, 16.247], [4.526, 0.718, 19.74], [8.067, 9.479, 18.26], [6.354, 5.654, 23.811], [1.354, 7.278, 18.484], [6.353, 8.095, 23.869], [2.841, 8.688, 18.268], [6.359, 9.529, 22.341], [8.111, 0.438, 21.857], [1.07, 0.755, 19.737], [8.126, 5.532, 19.718], [6.352, 4.28, 22.338], [7.986, 1.739, 18.047], [9.851, 2.847, 23.865], [2.853, 0.404, 23.806], [8.105, 6.943, 23.44], [2.852, 2.845, 23.863], [2.956, 8.145, 16.388], [2.898, 9.804, 20.149], [1.105, 8.413, 22.042], [9.85, 5.655, 23.808], [2.856, 9.529, 22.338], [4.358, 1.142, 12.447], [4.771, 9.599, 14.635], [6.616, 0.76, 12.831], [6.232, 1.73, 19.807], [6.659, 6.835, 19.263], [3.344, 9.688, 12.891], [9.802, 3.002, 17.912], [3.273, 5.565, 15.501], [4.065, 0.715, 15.924], [2.433, 0.357, 14.454], [1.409, 6.438, 16.048], [5.482, 2.464, 15.75], [6.26, 2.968, 17.824], [9.793, 5.555, 14.981], [2.136, 2.462, 12.752], [4.205, 1.878, 17.999], [7.985, 5.967, 16.003], [4.707, 7.379, 15.072], [1.165, 4.638, 18.009], [9.856, 9.742, 20.212]]}, "structure_after_r2SCAN": {"cell_angstrom": [10.5, 10.5, 29.0], "elements": "O O Si O O O O Si Si O O Si O O O Si O O Si Si Si O O Si O O O Si O O Si Si O O O O O Si Si O O O Si Si O O Si O O Si O O O O O O O O O Si O Si Si O O O O Si Si O O Si O Hf O Hf O Hf Hf O O Hf Hf O O O O Hf O O O O O O O Hf O Hf O Hf O Hf O O Hf O O Hf O O O Hf O Hf O O O O O Hf O O O Hf O O O O Hf Hf O Hf Hf Hf O O O Hf O O O O O Hf O O Y O O Lu Y O Y O Y O Y O O O Lu Y O O", "tags": "01110100010100111001001000001100110001001010111011101010000110101111011111221112112122221122211211111212211122222222111112111212122112122221122211111111111111111111", "positions_angstrom": [[2.293, 9.936, 7.107], [8.158, 0.519, 9.417], [5.704, 8.962, 10.837], [7.822, 0.035, 14.308], [10.026, 10.475, 7.312], [9.532, 6.009, 12.197], [7.614, 9.796, 6.003], [3.198, 8.731, 6.513], [0.568, 2.601, 8.58], [4.155, 3.461, 13.052], [9.346, 1.275, 5.215], [1.542, 1.391, 14.086], [1.461, 1.271, 8.588], [9.196, 4.045, 5.347], [7.97, 1.816, 11.622], [6.672, 6.546, 9.628], [5.965, 9.141, 12.403], [6.15, 9.936, 8.159], [1.002, 10.329, 8.007], [9.152, 0.705, 15.108], [3.392, 6.002, 7.389], [3.493, 7.612, 7.665], [8.054, 7.326, 14.089], [0.441, 7.893, 5.712], [5.853, 1.203, 6.197], [0.282, 7.858, 7.354], [1.754, 5.787, 7.455], [6.083, 5.442, 6.654], [9.624, 8.335, 10.999], [5.776, 0.082, 10.482], [0.398, 6.431, 8.164], [9.341, 2.633, 6.136], [8.179, 6.14, 10.022], [3.491, 3.03, 10.591], [2.081, 8.043, 5.44], [0.166, 2.857, 7.038], [4.703, 9.292, 6.031], [2.957, 4.288, 9.688], [6.062, 10.117, 6.542], [10.09, 9.16, 5.131], [4.213, 8.256, 10.686], [6.029, 2.026, 8.658], [4.116, 6.646, 11.238], [9.2, 10.286, 5.907], [0.876, 9.396, 9.317], [1.497, 3.811, 9.175], [0.362, 9.435, 10.863], [9.614, 5.577, 7.569], [10.151, 0.374, 11.138], [3.404, 2.385, 12.09], [9.81, 2.504, 9.614], [6.267, 6.156, 8.097], [-0.016, 0.991, 14.213], [4.55, 5.86, 6.188], [8.767, 7.263, 16.598], [10.116, 6.56, 5.2], [7.469, 5.895, 5.881], [5.995, 3.833, 6.658], [8.076, 2.392, 7.116], [6.587, 0.591, 9.178], [2.328, 2.299, 15.256], [9.087, 5.544, 5.992], [9.048, 1.369, 10.51], [3.85, 4.76, 8.358], [1.588, 9.176, 11.832], [2.975, 5.659, 10.621], [6.699, 8.152, 9.888], [9.508, 6.743, 10.753], [6.465, 2.39, 7.14], [5.544, 6.012, 10.704], [0.271, 6.412, 9.755], [9.47, 6.463, 13.75], [5.804, 4.054, 19.938], [7.482, 0.233, 19.448], [4.019, 0.016, 21.626], [7.511, 1.278, 23.205], [0.58, 9.471, 18.018], [0.313, 5.35, 19.454], [2.207, 2.851, 18.318], [5.757, 2.429, 23.634], [0.717, 1.616, 17.893], [5.606, 8.164, 18.258], [9.257, 3.864, 22.103], [9.282, 4.061, 19.922], [4.018, 5.266, 21.621], [9.264, -0.012, 23.58], [0.508, 0.022, 21.622], [4.013, 6.526, 23.202], [9.248, 1.306, 19.627], [9.048, 6.561, 19.333], [9.267, 7.679, 23.632], [7.514, 7.994, 21.819], [4.016, 7.993, 21.814], [5.505, 5.081, 15.189], [8.84, 2.122, 15.752], [4.012, 1.278, 23.205], [5.678, 9.287, 19.964], [4.192, 5.282, 19.465], [3.9, 6.978, 12.806], [4.014, 3.722, 14.961], [6.134, 7.538, 16.341], [0.509, 1.279, 23.204], [0.282, 7.214, 14.249], [0.508, 2.746, 21.813], [0.51, 6.529, 23.199], [4.066, 9.515, 17.808], [3.896, 4.153, 17.865], [7.695, 8.719, 15.45], [5.768, -0.012, 23.577], [4.011, 2.74, 21.81], [2.26, 5.236, 23.565], [9.264, 9.116, 22.106], [7.507, 5.272, 21.622], [2.26, 3.859, 22.1], [7.508, 2.745, 21.815], [0.503, 5.269, 21.619], [2.251, 1.578, 19.929], [2.234, 4.387, 19.895], [3.696, 7.065, 18.771], [9.436, 8.264, 18.189], [7.53, 4.332, 17.655], [2.261, 7.676, 23.631], [9.249, -0.631, 16.113], [3.96, 0.319, 19.547], [7.449, 9.112, 18.047], [5.762, 5.236, 23.578], [0.779, 6.921, 18.247], [5.761, 7.678, 23.636], [2.278, 8.319, 18.041], [5.767, 9.112, 22.108], [7.519, 0.021, 21.624], [0.51, 0.357, 19.524], [7.556, 5.187, 19.5], [5.76, 3.863, 22.105], [7.422, 1.372, 17.848], [9.259, 2.43, 23.632], [2.261, -0.013, 23.573], [7.513, 6.526, 23.206], [2.26, 2.428, 23.63], [2.473, 7.751, 16.203], [2.322, 9.409, 19.946], [0.513, 7.996, 21.808], [9.258, 5.238, 23.575], [2.264, 9.112, 22.106], [4.204, 0.982, 12.332], [4.656, 9.236, 14.731], [6.459, 0.788, 12.687], [5.682, 1.308, 19.666], [6.043, 6.448, 19.15], [3.428, 9.369, 12.767], [9.249, 2.629, 17.751], [2.757, 5.237, 15.245], [3.809, 0.369, 15.833], [2.348, -0.005, 14.266], [0.905, 6.047, 15.892], [5.125, 2.153, 15.697], [5.726, 2.65, 17.809], [9.311, 5.192, 14.794], [1.878, 2.119, 12.649], [3.691, 1.528, 17.866], [7.477, 5.573, 15.831], [4.239, 7.012, 14.986], [0.588, 4.275, 17.79], [9.283, 9.315, 19.964]]}, "run_times": ["melt and quench of 2 cells with the learned potential PET-MAD, 64 runs (164 atoms): 2,551 to 5,134 s each on 4 vCPUs (AMD EPYC, Intel Xeon).", "r²SCAN relaxation, 128 runs (164 atoms): 140 to 786 s each on 16 vCPUs (AMD EPYC, Intel Xeon).", "HSE06 single point, 4 runs (164 atoms): 558 to 772 s each on 16 vCPUs (AMD EPYC)."]}